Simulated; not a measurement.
{"formula": "SrPdO3", "space_group": "C222_1", "property": "elastic stiffness", "method": {"name": "r²SCAN, from the stresses under small strains with the atoms relaxed, at 0 K", "program": "dft", "known_error": "In our tests of r²SCAN on semiconductors and insulators without moments, the bulk modulus was typically 6% from the measured one (167 crystals), and the shear modulus 4%, mostly too high (57)."}, "notes": ["The remaining notes are on the crystal's structure and ground state.", "In our tests on compounds of Rh, Ir, Pd, Pt or Au with oxygen or a halogen, the gap in r²SCAN was typically 30 to 50% narrower than HSE06's, which may itself be too wide."], "caution": "Some of these results are doubtful; see the notes after them.", "values": {"bulk_modulus_GPa": null, "shear_modulus_GPa": null, "young_modulus_GPa": null, "poisson_ratio": null, "elastically_stable": null, "elastic_constants_GPa": null, "density_g_per_cm3": 6.19}, "structure": {"cell": {"a": 5.618, "b": 9.563, "c": 9.664}, "sites": [["Sr", "4a", 0.0454, 0, 0], ["Sr", "4b", 0, 0.3502, 0.25], ["Pd", "8c", 0.0387, 0.3295, 0.8871], ["O", "4a", 0.6129, 0, 0], ["O", "4b", 0, 0.828, 0.25], ["O", "8c", 0.1458, 0.2455, 0.4593], ["O", "8c", 0.2271, 0.4072, 0.7217]], "relaxed_in": "r²SCAN", "starting_structure": "a calculated one from the Open Quantum Materials Database"}, "ground_state": {"method": "r²SCAN", "program": "dft", "energy_above_hull_meV_per_atom": 9, "magnetic_order": "none"}, "notes_on_the_results": {"notes": ["A strain of about 1% moves atoms by up to 0.41 Å, and that cell ends about 3 meV per atom below the relaxed crystal. So the crystal is unstable, or only a small barrier keeps it from a lower structure, and there are no reliable elastic constants. Atoms of the site O1, counting that element's sites in the structure's order, move furthest, one of them roughly along [01−1], under the strain ε₃ = +1%, ε₆ = −1.5% (x along a and y in the plane of a and b).", "A linear fit to the stresses all the same gives, in GPa, C₁₁ = 157, C₁₂ = 78.8, C₁₃ = 102, C₂₂ = 171, C₂₃ = 96.7, C₃₃ = 243, C₄₄ = 30.6, C₅₅ = 49.9, C₆₆ = −7.2 (atoms relaxed under strains of about 1%, x along a and y in the plane of a and b). By those the crystal would be mechanically unstable, but such a fit can't show that it is. These numbers may be far off, and don't count as results.", "That fit includes the lower structure's stress, so its numbers aren't this crystal's."]}, "run_times": {"this_property": ["r²SCAN relaxation in a fixed cell for the elastic constants, 6 runs (20 atoms, 81 k-points): from 23 s (5 steps) to 38 s (8 steps) on 16 vCPUs (AMD EPYC), summing to 3.0 min."]}}